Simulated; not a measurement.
{"formula": "C6H18HgMnN4Sb2Se5", "space_group": "P-1", "property": "electric field gradients and quadrupole couplings", "method": {"name": "r²SCAN+rVV10", "program": "dft", "known_error": "These runs use the DFT code's usual PAW data, as the ground state did."}, "notes": ["The gradients are for atoms at rest. Vzz is the tensor's principal value of largest size. A coupling is the size of eQVzz/h, for the isotope's tabulated quadrupole moment Q (Stone, IAEA, INDC(NDS)-0833, 2021). A site's number counts its element's sites in the structure's order.", "Spin–orbit coupling is left out, which can move the gradients at and beside Hg and Sb. In our tests it moved some heavy elements' by next to nothing, and Bi's in Bi₂Se₃ by over half.", "We haven't compared a gradient at Hg with measurement, so the known error doesn't cover it.", "The gradients are those of the magnetic state, whose order, uneven filling of the orbitals or slight distortion can give a site a gradient or an asymmetry that the structure's symmetry forbids. Where it makes a site's atoms differ, the largest is given. An NQR line leaves out the hyperfine field of that order, which would split it.", "Our tests had no ²H, and no ¹⁴N in a molecule. Where water or a CH₃, NH₃ or NH₄ group turns, a measured coupling is an average, and can be far smaller.", "The remaining notes are on the crystal's structure and ground state.", "Without a U, the gap in r²SCAN+rVV10 of a compound with moments on an open d shell can be several times too narrow.", "r²SCAN+rVV10 can choose the wrong magnetic order, or give one to a crystal that really has none."], "caution": "Some of these results are doubtful; see the notes after them.", "values": {"sites": {"N1": {"Vzz_1e21_V_per_m2": -6.48, "asymmetry": 0.38, "isotope": "14N", "quadrupole_coupling_size_MHz": 3.2, "highest_NQR_line_MHz": 2.71}, "N2": {"Vzz_1e21_V_per_m2": -6.69, "asymmetry": 0.3, "isotope": "14N", "quadrupole_coupling_size_MHz": 3.31, "highest_NQR_line_MHz": 2.73}, "N3": {"Vzz_1e21_V_per_m2": -9.76, "asymmetry": 0.01, "isotope": "14N", "quadrupole_coupling_size_MHz": 4.82, "highest_NQR_line_MHz": 3.63}, "N4": {"Vzz_1e21_V_per_m2": -6.8, "asymmetry": 0.32, "isotope": "14N", "quadrupole_coupling_size_MHz": 3.36, "highest_NQR_line_MHz": 2.79}, "H1": {"Vzz_1e21_V_per_m2": 2.55, "asymmetry": 0.07, "isotope": "2H", "quadrupole_coupling_size_MHz": 0.176, "highest_NQR_line_MHz": 0.136}, "H2": {"Vzz_1e21_V_per_m2": 3.08, "asymmetry": 0.11, "isotope": "2H", "quadrupole_coupling_size_MHz": 0.213, "highest_NQR_line_MHz": 0.165}, "H3": {"Vzz_1e21_V_per_m2": 3.01, "asymmetry": 0.1, "isotope": "2H", "quadrupole_coupling_size_MHz": 0.208, "highest_NQR_line_MHz": 0.162}, "H4": {"Vzz_1e21_V_per_m2": 2.46, "asymmetry": 0.06, "isotope": "2H", "quadrupole_coupling_size_MHz": 0.17, "highest_NQR_line_MHz": 0.13}, "H5": {"Vzz_1e21_V_per_m2": 3.32, "asymmetry": 0.11, "isotope": "2H", "quadrupole_coupling_size_MHz": 0.23, "highest_NQR_line_MHz": 0.179}, "H6": {"Vzz_1e21_V_per_m2": 2.57, "asymmetry": 0.04, "isotope": "2H", "quadrupole_coupling_size_MHz": 0.178, "highest_NQR_line_MHz": 0.135}, "H7": {"Vzz_1e21_V_per_m2": 2.55, "asymmetry": 0.06, "isotope": "2H", "quadrupole_coupling_size_MHz": 0.177, "highest_NQR_line_MHz": 0.135}, "H8": {"Vzz_1e21_V_per_m2": 2.52, "asymmetry": 0.05, "isotope": "2H", "quadrupole_coupling_size_MHz": 0.174, "highest_NQR_line_MHz": 0.133}, "H9": {"Vzz_1e21_V_per_m2": 2.55, "asymmetry": 0.07, "isotope": "2H", "quadrupole_coupling_size_MHz": 0.176, "highest_NQR_line_MHz": 0.135}, "H10": {"Vzz_1e21_V_per_m2": 2.47, "asymmetry": 0.06, "isotope": "2H", "quadrupole_coupling_size_MHz": 0.171, "highest_NQR_line_MHz": 0.131}, "H11": {"Vzz_1e21_V_per_m2": 3.4, "asymmetry": 0.1, "isotope": "2H", "quadrupole_coupling_size_MHz": 0.235, "highest_NQR_line_MHz": 0.182}, "H12": {"Vzz_1e21_V_per_m2": 2.57, "asymmetry": 0.05, "isotope": "2H", "quadrupole_coupling_size_MHz": 0.177, "highest_NQR_line_MHz": 0.135}, "H13": {"Vzz_1e21_V_per_m2": 2.56, "asymmetry": 0.06, "isotope": "2H", "quadrupole_coupling_size_MHz": 0.177, "highest_NQR_line_MHz": 0.135}, "H14": {"Vzz_1e21_V_per_m2": 2.42, "asymmetry": 0.05, "isotope": "2H", "quadrupole_coupling_size_MHz": 0.167, "highest_NQR_line_MHz": 0.127}, "H15": {"Vzz_1e21_V_per_m2": 2.54, "asymmetry": 0.06, "isotope": "2H", "quadrupole_coupling_size_MHz": 0.176, "highest_NQR_line_MHz": 0.134}, "H16": {"Vzz_1e21_V_per_m2": 3.14, "asymmetry": 0.11, "isotope": "2H", "quadrupole_coupling_size_MHz": 0.217, "highest_NQR_line_MHz": 0.168}, "H17": {"Vzz_1e21_V_per_m2": 2.59, "asymmetry": 0.07, "isotope": "2H", "quadrupole_coupling_size_MHz": 0.179, "highest_NQR_line_MHz": 0.137}, "H18": {"Vzz_1e21_V_per_m2": 3.17, "asymmetry": 0.11, "isotope": "2H", "quadrupole_coupling_size_MHz": 0.219, "highest_NQR_line_MHz": 0.17}, "Hg": {"Vzz_1e21_V_per_m2": 23.0, "asymmetry": 0.64, "Vzz_axis": "at 83° to its shortest bond (to Se)", "isotope": "201Hg", "quadrupole_coupling_size_MHz": 216, "highest_NQR_line_MHz": 115}, "Mn": {"Vzz_1e21_V_per_m2": -2.04, "asymmetry": 0.75, "isotope": "55Mn", "quadrupole_coupling_size_MHz": 16.2, "highest_NQR_line_MHz": 4.48}, "Sb1": {"Vzz_1e21_V_per_m2": -23.6, "asymmetry": 0.15, "isotope": "121Sb", "quadrupole_coupling_size_MHz": 310, "highest_NQR_line_MHz": 92.6}, "Sb2": {"Vzz_1e21_V_per_m2": -19.0, "asymmetry": 0.75, "isotope": "121Sb", "quadrupole_coupling_size_MHz": 250, "highest_NQR_line_MHz": 68.8}, "C1": {"Vzz_1e21_V_per_m2": 2.57, "asymmetry": 0.22}, "C2": {"Vzz_1e21_V_per_m2": 2.44, "asymmetry": 0.29}, "C3": {"Vzz_1e21_V_per_m2": 2.56, "asymmetry": 0.22}, "C4": {"Vzz_1e21_V_per_m2": 2.87, "asymmetry": 0.26}, "C5": {"Vzz_1e21_V_per_m2": 2.57, "asymmetry": 0.31}, "C6": {"Vzz_1e21_V_per_m2": 2.76, "asymmetry": 0.22}, "Se1": {"Vzz_1e21_V_per_m2": 21.5, "asymmetry": 0.57}, "Se2": {"Vzz_1e21_V_per_m2": -33.2, "asymmetry": 0.42}, "Se3": {"Vzz_1e21_V_per_m2": 22.5, "asymmetry": 0.49}, "Se4": {"Vzz_1e21_V_per_m2": -27.9, "asymmetry": 0.77}, "Se5": {"Vzz_1e21_V_per_m2": -27.4, "asymmetry": 0.84}}}, "structure": {"cell": {"a": 7.51, "b": 10.675, "c": 12.544, "alpha": 69.18, "beta": 78.74, "gamma": 87.26}, "sites": [["N", "2i", -0.0035, 0.285, 0.2723], ["N", "2i", 0.1364, 0.9587, 0.2467], ["N", "2i", 0.206, 0.2236, 0.083], ["N", "2i", 0.4734, 0.2268, 0.2136], ["H", "2i", -0.0136, 0.1194, 0.0709], ["H", "2i", -0.0008, 0.9383, 0.2695], ["H", "2i", 0.0485, 0.3723, 0.272], ["H", "2i", 0.0404, 0.3645, 0.9806], ["H", "2i", 0.1074, 0.7446, 0.6577], ["H", "2i", 0.1522, 0.7739, 0.8269], ["H", "2i", 0.1399, 0.9039, 0.0983], ["H", "2i", 0.1614, 0.6001, 0.8516], ["H", "2i", 0.1652, 0.4265, 0.0582], ["H", "2i", 0.1766, 0.1372, 0.9582], ["H", "2i", 0.196, 0.8752, 0.2941], ["H", "2i", 0.3431, 0.974, 0.1047], ["H", "2i", 0.3696, 0.6541, 0.9514], ["H", "2i", 0.4038, 0.3322, 0.9347], ["H", "2i", 0.4258, 0.4143, 0.0976], ["H", "2i", 0.4413, 0.8516, 0.7833], ["H", "2i", 0.4666, 0.1719, 0.0191], ["H", "2i", 0.5149, 0.2757, 0.2617], ["Hg", "2i", 0.1628, 0.3332, 0.7202], ["Mn", "2i", 0.2012, 0.1335, 0.286], ["Sb", "2i", 0.2954, 0.574, 0.3793], ["Sb", "2i", 0.4323, 0.1714, 0.5315], ["C", "2i", 0.0722, 0.6863, 0.8362], ["C", "2i", 0.0874, 0.3399, 0.0633], ["C", "2i", 0.1349, 0.1181, 0.0517], ["C", "2i", 0.1952, 0.9814, 0.1216], ["C", "2i", 0.3955, 0.262, 0.0244], ["C", "2i", 0.4889, 0.3214, 0.0929], ["Se", "2i", 0.1301, 0.3423, 0.4951], ["Se", "2i", 0.1661, 0.6195, 0.1917], ["Se", "2i", 0.2463, -0.003, 0.4953], ["Se", "2i", 0.3404, 0.096, 0.7549], ["Se", "2i", 0.4034, 0.5227, 0.6884]], "relaxed_in": "r²SCAN+rVV10", "starting_structure": "a measured one from the Crystallography Open Database"}, "ground_state": {"method": "r²SCAN+rVV10", "program": "dft", "energy_above_hull_meV_per_atom": 70, "magnetic_order": "antiferromagnetic"}, "notes_on_the_results": {"notes": ["Where the asymmetry is near 1, Vzz's sign and axis say little."]}, "run_times": {"this_property": ["r²SCAN+rVV10 single point with electric field gradients (74 atoms, 45 k-points, spin-polarised): 3.5 min on 16 vCPUs (Intel Xeon)."]}}